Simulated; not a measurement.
{"formula": "EuWF6", "space_group": "C2/m", "property": "magnetic ground state among collinear orders", "method": {"name": "r²SCAN+U (U = 3 eV on W)", "program": "dft", "known_error": "On oxides and halides with a U in our tests, it told rightly whether a magnet has a net moment or is an antiferromagnet in 158 of 184, missed measured ordered moments by 0.3 μB on average, and gave an order to 10 of 11 that really have none. Its competing phases and elements may have used any of our builds. Put on one zero, their energies agreed within 0.13 meV per atom in nine of ten, but about one magnetic run in fifty ended in another state."}, "notes": ["The moments are spins alone, and a site's is that within a sphere whose radius is about 0.4 of its atom's shortest bond. That holds only a third to three quarters of a 4d or 5d ion's spin.", "A label such as F1 counts that element's sites, in the structure's order.", "The values with spin–orbit coupling rest on a further run, with no atom moved and the spins started along c. All the others leave it out.", "r²SCAN can make the volume of a compound of divalent Eu 5% too small.", "The magnetic orders were compared without spin–orbit coupling, which is strong on W, and can change which is lowest.", "With a U, an order of the d orbitals can distort a crystal far more than it really does."], "caution": "Some of these results are doubtful; see the notes after them.", "values": {"magnetic_order": "antiferromagnetic", "kind_of_order_is_decided_in_this_method": true, "net_moment_μB_per_formula_unit": 0.0, "site_moments_μB": {"Eu": [6.42, -6.42], "W": [1.16, -1.16], "F1": [0.04, -0.04]}, "with_spin_orbit": {"sizes_of_spin_moments_μB": {"Eu": 6.39, "W": 1.14}}, "without_it_on_the_same_k_points": {"sizes_of_spin_moments_μB": {"Eu": 6.42, "W": 1.16}}, "list_of_orders": [{"order": "parallel spins", "energy_meV_per_magnetic_atom": 0}, {"order": "the ground state's order (spins opposed in 2/3 of the W–W pairs at 6.08 Å, 2/3 at 6.21 Å, 2/3 of the Eu–Eu pairs at 6.08 Å and 1/3 of the Eu–W pairs at 4.35 Å)", "energy_meV_per_magnetic_atom": 2.5}, {"order": "spins opposed in 2/3 of the W–W pairs at 6.08 Å, 2/3 at 6.21 Å, 2/3 of the Eu–Eu pairs at 6.08 Å and 2/3 of the Eu–W pairs at 4.35 Å", "energy_meV_per_magnetic_atom": 7.4}, {"order": "Eu opposed to W (spins opposed in none of the W–W pairs at 6.08 Å, none at 6.21 Å, none of the Eu–Eu pairs at 6.08 Å and all of the Eu–W pairs at 4.35 Å)", "energy_meV_per_magnetic_atom": 47}]}, "structure": {"cell": {"a": 10.576, "b": 6.114, "c": 6.11, "beta": 125.19}, "sites": [["Eu", "2a", 0, 0, 0], ["W", "2d", 0, 0.5, 0.5], ["F", "4i", 0.2662, 0, 0.3126], ["F", "8j", 0.0243, 0.2691, 0.7521]], "relaxed_in": "r²SCAN+U (U = 3 eV on W)", "starting_structure": "a calculated one, made by putting other elements into a structure from the Materials Project or the Crystallography Open Database and relaxing it with the learned potential PET-OMat"}, "ground_state": {"method": "r²SCAN+U", "program": "dft", "energy_above_hull_meV_per_atom": 46}, "notes_on_the_results": {"notes": ["By their coarse meshes of k-points, the list's energies can be several meV off.", "The crystal's relaxation began in space group Fm-3m with 8 atoms in the primitive cell, and didn't keep that symmetry.", "W spins are opposed in 2/3 of the W–W pairs at 6.11 Å and in none at 8.64 Å. Eu spins are opposed in 2/3 of the Eu–Eu pairs at 6.11 Å and in none at 8.64 Å. The spins form alternating (100) layers, 4.3 Å apart.", "This is the lowest state found from 12 collinear starts. The list's distances and energies, per Eu or W atom, are from rougher runs with fewer k-points, on the structure relaxed from parallel spins. With the two compared states relaxed and with the full k-points, this state lies 4.9 meV per Eu or W atom below parallel spins. The list leaves out further states, from +12.9 up.", "The electrons with a U may settle in several states, and this is the lowest that a search found in this cell. The orbitals with a U have less symmetry than the starting structure, and the atoms were free to follow. A run that starts from free atoms' orbitals, with high parallel spins, ends instead in another metallic state. That lies 29 meV per atom above the lowest state that a search of the orbitals finds, with both on a starting guess that a learned potential had relaxed and DFT hadn't.", "r²SCAN puts europium's filled 4f states too high, which often closes a gap. In that functional the crystal's electrons nearly fill whole bands, so the real one may well be a semiconductor."]}}